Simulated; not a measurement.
{"property": "XPS core-level shifts at a defect", "host": "silicon", "formula": "Si", "space_group": "Fd-3m", "defect": "Ge on a site of Si next to Se on a site of Si", "symbol": "Ge_Si–Se_Si(+2)", "charge": 2, "series": ["Core-level shifts of Se in silicon", "Core-level shifts of Ge in silicon", "Core-level shifts of the host's atoms around a guest on a site of Si next to Se on a site of Si in silicon"], "method": "Every value is calculated by DFT, and not measured, in the plane-wave PAW program VASP 6.6.1. The cell has 216 sites, on a lattice from r²SCAN in our DFT code, with one mean-value k-point, a cutoff of 410 eV, a finer grid for the density than usual and the PAW files Ge_d_GW, Se_GW and Si_GW. The start is the lowest state of this charge in an earlier search of many sites, shapes and spins, in r²SCAN and HSE06. Its relaxation is in the meta-GGA r²SCAN, as a closed shell. That state's bonds, charges and core levels are used to choose at most three atoms, within 5.5 Å of the defect. On that structure, r²SCAN, the screened hybrid HSE06 and the GGA PBEsol give each one's binding energy as the difference of two total energies (ΔSCF), without and with a whole core hole. Its electron leaves the cell, the valence electrons relax, and the atoms and the other core electrons are held. The hole has no spin, and there is no spin–orbit coupling. Such an energy holds a constant of the PAW file, so only its shift is given, from a reference in the same supercell. Our own code aligns each cell with the perfect one by its far atoms' core levels, and takes out the potential of a charged defect's images, as Kumagai and Oba's point charges (Phys. Rev. B 89, 195205) in the crystal's calculated static permittivity. The warm-ups start from neutral atoms' density, which in a charged cell draws a harmless warning from VASP's mixer (BRMIX).", "definitions": "A positive shift is to a higher binding energy. It's that between two peaks of one sample, with one Fermi level, in the limit of few defects. A defect that moves the Fermi level also moves all the peaks together, which isn't counted. A charged defect's own potential is counted, with no screening by free carriers or by a nearby defect of the other sign. The initial-state part is from the Kohn–Sham core level in the ground state, and the screening part is the rest, which is negative where the electrons screen the hole better than at the reference. The final state is the one that an SCF with a closed shell reached, and there are no satellites, widths or intensities. Few atoms lie beside a dilute defect, so a shift doesn't show that its peak could be seen. A small v is a vacancy.", "lab_check": "This method missed its lab check, whose mark was a mean miss of 25%. On 36 shifts of a host's atom with one or two known bonds changed, r²SCAN's mean miss was 0.63 eV, or 56% of the measured shifts' mean size (59% in HSE06 and 52% in PBEsol). Of the 34 that were measured at 0.3 eV or more, it gave 33 the right sign and 1 almost no shift, but it gave the smaller shift of Si–H in silicon the wrong sign. All are lines of O, C, Si, Ge or As, so no metal's line was checked, and none was measured at a lone defect in a bulk crystal. They are of the same bond at a surface, at an interface or in a film, where its strain, screening and charge differ. Our shift was too large in 13 of the 14 where our defect was charged (mostly O–H), and too small in 15 of the 22 where it was neutral. On 6 shifts between two forms of a guest, mostly in heavily doped or implanted samples, r²SCAN's mean miss was 2.55 eV (89%), with every sign right. Most of that miss is from two shifts in SiO₂ between forms of opposite charge, which it made about 2.5 times too large.", "known_error": "In our tests in r²SCAN, a cell about twice as large moved 35 shifts at 16 charged defects by a mean 0.02 eV (1.5% of their mean size) and at most 0.08, and 12 shifts at 6 neutral ones by a mean 0.04 eV (6%) and at most 0.15, at a deep defect in silicon. A cutoff of 600 eV with harder PAW files for the light elements moved 20 shifts by a mean 0.01 eV (0.7%). Like atoms' core levels in the perfect cells differ by up to 0.04 eV, and mostly by under 0.01, so a shift of under 0.1 eV means little. Searching 61 defects again, with three times the random moves, found a lower state at 7 of their 183 stable charges (4%).", "notes": ["With one k-point, atoms that should be alike beside a deep defect in silicon can differ in their places and shifts, and the most shifted of them is the one given. ", "In our tests on a few gas molecules, the frozen core of this PAW file for Si made Si 2p shifts about 10% larger than all-electron ΔSCF's in PySCF with bonds to F or Cl, and about 20% with bonds to O."], "lines": [{"line": "Se 3d", "atom": "Se1", "which": "the defect's own Se", "neighbours_in_r²SCAN": "3 Si at 2.49 Å and 1 Ge at 2.62 Å", "against": "the line of Se_Si(0) in the same crystal", "note": "With the hole the lowest empty level lies only 0.05 eV in PBEsol above the highest filled one, at this k-point, and the far atoms feel only part of the charge that they do of a hole in the perfect crystal (72% in PBEsol). So some charge may have fallen towards that hole, or another final state may lie close by, and this shift is less sure. With the hole in the reference the far atoms feel only part of the charge that they do of a hole in the perfect crystal (65% in r²SCAN, 73% in HSE06 and 61% in PBEsol). So some charge may have fallen towards that hole, or another final state may lie close by, and this shift is less sure.", "shift_eV": {"r²SCAN": 1.23, "HSE06": 1.3, "PBEsol": 1.11}, "agreement_between_methods": "The three methods agree on the sign. They span 0.19 eV, or 16% of their mean size.", "parts_in_r²SCAN_eV": {"initial_state": 1.13, "screening": 0.1}, "alignment_and_images_included_in_r²SCAN_eV": 0.4, "reference_sites_in_r²SCAN": [{"neighbours": "4 Si at 2.51 to 2.56 Å"}]}, {"line": "Ge 2p", "atom": "Ge2", "which": "the defect's own Ge", "neighbours_in_r²SCAN": "3 Si at 2.39 Å and 1 Se at 2.62 Å", "against": "the line of Ge_Si(0) in the same crystal", "note": "With the hole the lowest empty level lies only 0.09 eV in r²SCAN above the highest filled one, at this k-point, and the far atoms feel only part of the charge that they do of a hole in the perfect crystal (63% in r²SCAN). So some charge may have fallen towards that hole, or another final state may lie close by, and this shift is less sure.", "shift_eV": {"r²SCAN": 1.3, "HSE06": 1.43}, "no_value": {"PBEsol": "With the core hole, the far atoms feel about half of the usual charge or less, by a rough test of ours. So unless a filled defect level is only polarised, the valence band may have given the defect much of an electron, leaving a hole spread over the cell, whose energy this cell can't give."}, "agreement_between_methods": "The two methods agree on the sign. They span 0.13 eV, or 10% of their mean size.", "parts_in_r²SCAN_eV": {"initial_state": 1.34, "screening": -0.04}, "alignment_and_images_included_in_r²SCAN_eV": 0.43, "reference_sites_in_r²SCAN": [{"neighbours": "4 Si at 2.39 to 2.40 Å"}]}, {"line": "Si 2p", "atom": "Si8", "which": "the Si whose bonds the defect changes most, or one of several such, which is on or near a site of its own, 2.5 Å from the nearest part of the defect", "neighbours_in_r²SCAN": "3 Si at 2.35 to 2.36 Å and 1 Se at 2.49 Å", "against": "the line of Si in the perfect crystal", "note": "With the hole the lowest empty level lies only 0.10 eV in r²SCAN above the highest filled one, at this k-point, and the far atoms feel only part of the charge that they do of a hole in the perfect crystal (70% in r²SCAN). So some charge may have fallen towards that hole, or another final state may lie close by, and this shift is less sure.", "shift_eV": {"r²SCAN": 1.41, "HSE06": 1.52}, "no_value": {"PBEsol": "With the core hole, the far atoms feel about half of the usual charge or less, by a rough test of ours. So unless a filled defect level is only polarised, the valence band may have given the defect much of an electron, leaving a hole spread over the cell, whose energy this cell can't give."}, "agreement_between_methods": "The two methods agree on the sign. They span 0.11 eV, or 8% of their mean size.", "parts_in_r²SCAN_eV": {"initial_state": 1.48, "screening": -0.07}, "alignment_and_images_included_in_r²SCAN_eV": 0.41, "reference_sites_in_r²SCAN": [{"neighbours": "4 Si at 2.36 Å"}]}], "structure_in_r²SCAN": {"shape": "One Se lies on a 4-fold site of Si, with 3 Si at 2.49 Å and 1 Ge at 2.62 Å. One Ge lies on a 4-fold site of Si, with 3 Si at 2.39 Å and 1 Se at 2.62 Å. Those two atoms are 2.62 Å apart.", "largest_force_eV_per_Å": 0.02, "triplet_above_the_closed_shell_at_this_structure_and_k_point_eV": 0.7, "nearest_and_most_shifted_atoms": {"columns": "atom, x, y and z (Å from the defect's middle), and initial-state shift (eV; Ge 2p, Se 3d and Si 2p) from its own site in the perfect crystal, or for one of the defect's own atoms from its reference", "rows": ["Se1 -0.757 0.750 0.757 +1.13", "Ge2 0.757 -0.750 -0.757 +1.34", "Si3 2.042 -2.041 0.791 +0.70", "Si4 -0.791 -2.041 -2.042 +0.70", "Si5 2.046 0.798 -2.046 +0.71", "Si6 -2.182 -0.710 2.183 +1.46", "Si7 -2.176 2.182 -0.709 +1.48", "Si8 0.710 2.182 2.176 +1.48", "Si9 3.371 -0.643 -3.371 +0.49", "Si10 3.371 -3.368 -0.644 +0.48", "Si11 0.644 -3.369 -3.370 +0.48", "Si12 -3.476 0.762 3.476 +0.60", "Si13 -3.474 3.476 0.761 +0.60", "Si14 -0.761 3.476 3.474 +0.60", "Si15 -0.699 -2.007 3.470 +0.63", "Si16 -3.470 -2.007 0.699 +0.63", "Si17 -0.694 3.471 -2.009 +0.63", "Si18 2.009 3.472 0.695 +0.63"]}, "references": {"Ge_Si(0)": "One Ge lies on a 4-fold site of Si, with 4 Si at 2.39 to 2.40 Å.", "Se_Si(0)": "One Se lies on a 4-fold site of Si, with 4 Si at 2.51 to 2.56 Å."}, "primitive_cell_Å": ["0.0000 2.7221 -2.7221", "-2.7221 -2.7221 0.0000", "0.0000 2.7221 2.7221"], "supercell_matrix": [[-3, -6, -3], [-3, 0, 3], [-3, 0, -3]], "nearest_image_Å": 16.3}, "run_times": ["r²SCAN relaxation in VASP, with core levels and a triplet's single point, 3 runs (216 atoms): 998 to 1,529 s each on 16 vCPUs (AMD EPYC).", "r²SCAN relaxation of the perfect cell in VASP, with core levels (216 atoms): 643 s on 16 vCPUs (AMD EPYC).", "r²SCAN single point in VASP, and its Bader charges in critic2 (216 atoms): 1,472 s on 16 vCPUs (AMD EPYC).", "r²SCAN single points without a core hole and with each, in VASP, from a semilocal warm-up, 4 runs (216 atoms): 648 to 1,856 s each on 16 vCPUs (Intel Xeon).", "HSE06 single point without a core hole, in VASP, from a semilocal warm-up, 4 runs (216 atoms): 1,165 to 2,207 s each on 16 vCPUs (AMD EPYC, Intel Xeon).", "HSE06 single point with a core hole, in VASP, from a semilocal warm-up, 6 runs (216 atoms): 1,073 to 2,865 s each on 16 vCPUs (AMD EPYC, Intel Xeon).", "PBEsol single points without a core hole and with each, in VASP, from a semilocal warm-up, 4 runs (216 atoms): 422 to 1,665 s each on 16 vCPUs (AMD EPYC).", "PBEsol single point without a core hole, in VASP, from a semilocal warm-up (216 atoms): 143 s on 16 vCPUs (Intel Xeon)."]}